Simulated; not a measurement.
{"formula": "HgPu(SO4)2", "space_group": "C2/m", "property": "plasma frequency and Fermi velocity", "method": {"name": "r²SCAN+rVV10", "program": "The DFT code and BoltzTraP2 26.3.1", "known_error": "In our tests on 28 metals, its plasma frequencies missed the measured ones by 13% in the median and were mostly too high, most of all in the magnets Fe and FeSn, at 1.7 and 2.6 times the measured."}, "notes": ["BoltzTraP2 interpolated the bands from 5899 irreducible k-points. The sums over the Fermi surface are at 300 K, without spin–orbit coupling. The plasma frequency is Drude's, unscreened. All electrons are taken to have one mean free path λ, which isn't calculated. Correlations that make electrons heavier are left out.", "In reality an actinide's 5f bands are much changed by spin–orbit coupling and by correlation, which are left out, so these figures are only a rough guide wherever those bands reach the Fermi level.", "These are the figures of the magnetic order that is given, and can change much with that order.", "The remaining notes are on the crystal's structure and ground state.", "A partly filled 5f shell has several states in r²SCAN, and a calculation can end in one that is up to 0.1 eV per atom above the lowest, with another gap and another ranking of the magnetic orders. An order of the 5f electrons can distort a crystal far more here than it really does: in our tests it strained a cubic one by 3.5%.", "r²SCAN+rVV10 can give a metal moments that are too large, or that the real one lacks, and can choose the wrong order."], "caution": "Some of these results are doubtful; see the notes after them.", "values": {"plasma_frequency_eV": 0.53, "rms_fermi_velocity_1e5_m_per_s": 1.24, "resistivity_times_mean_free_path_1e-16_ohm_m2": 237, "lowest_plasma_frequency_eV": 0.19, "highest_plasma_frequency_eV": 0.85, "resistivity_times_mean_free_path_along_best_axis_1e-16_ohm_m2": 96.0, "resistivity_times_mean_free_path_along_worst_axis_1e-16_ohm_m2": null, "spin_polarisation_of_current_percent": 100}, "structure": {"cell": {"a": 9.728, "b": 5.804, "c": 7.173, "beta": 91.38}, "sites": [["Hg", "2a", 0, 0, 0], ["Pu", "2c", 0, 0, 0.5], ["S", "4i", 0.3377, 0, 0.2587], ["O", "4i", 0.2041, 0, 0.3589], ["O", "4i", 0.3198, 0, 0.0605], ["O", "8j", 0.085, 0.2931, 0.6736]], "relaxed_in": "r²SCAN+rVV10", "starting_structure": "a calculated one from the Alexandria database"}, "ground_state": {"method": "r²SCAN+rVV10", "program": "dft", "energy_above_hull_meV_per_atom": 109, "magnetic_order": "ferromagnetic", "kind_of_order_is_decided_in_this_method": false}, "notes_on_the_results": {"notes": ["The plasma frequency is 0.85 eV at 10° from c, 0.28 along b and 0.19 at 10° from the normal to the bc plane, with a root mean square of 0.53.", "The resistivity times λ is 96.0 × 10⁻¹⁶ Ω m² at 8° from c, 735 along b and 1200 at 8° from the normal to the bc plane, with a harmonic mean of 237. A product of over 999 isn't given as a value, since it is only rough, and the k-mesh's noise can make it far too low.", "The mean plasma frequency is 0.53 eV for the majority spin and 0.00 eV for the minority spin, which add in squares. In these sums the two spins have 0.12 and 0.00 states per eV and atom. With one relaxation time, the current's spin polarisation is 100%, in favour of the majority spin.", "A plasma frequency under 0.2 eV may be mostly the k-mesh's noise.", "In this method it has few carriers, whose number rests on a slight overlap of the bands, so these figures are only rough.", "The remaining notes are on the crystal's structure and ground state.", "The crystal's relaxation began in space group P-3m1 with 12 atoms in the primitive cell, and didn't keep that symmetry.", "The crystal's strongest bonds, judged by their lengths, formed layers before its relaxation, and now form a three-dimensional network.", "The ground state's moments on plutonium are the spins alone, without the orbital moments that spin–orbit coupling brings. The real moments on plutonium, and their order, may be quite different, or they may vanish.", "The magnetic order is undecided, since the lowest states are too close to rank with confidence.", "r²SCAN puts the filled 5f levels of plutonium too high and the empty ones too low, which can close a gap, and then makes its magnetic order unreliable. Such salts are usually insulators, so the real crystal may well have a gap."]}, "run_times": {"this_property": ["r²SCAN+rVV10 single point with band energies, 20 runs (12 atoms, 480 k-points, spin-polarised): from 59 s (bands at 376 k-points) to 2.9 min (bands at 692 k-points) on 16 vCPUs, summing to 41 min.", "BoltzTraP2, band interpolation and Boltzmann transport, 4 runs (12 atoms, 3 bands): from 2 s (101 irreducible k-points) to 20 s (2,076 irreducible k-points) on 4 vCPUs (Intel Xeon), summing to 28 s.", "BoltzTraP2, band interpolation and Boltzmann transport (12 atoms, 3 bands, 5,899 irreducible k-points): 92 s on 32 vCPUs (Intel Xeon).", "Together these used 12 vCPU-hours."]}}